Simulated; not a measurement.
{"formula": "Li6V5O12", "space_group": "P1", "property": "magnetic ground state among collinear orders", "method": {"name": "r²SCAN+U (U = 1 eV on V)", "program": "dft", "known_error": "On oxides and halides with a U in our tests, it told rightly whether a magnet has a net moment or is an antiferromagnet in 158 of 184, missed measured ordered moments by 0.3 μB on average, and gave an order to 10 of 11 that really have none. Its competing phases and elements may have used any of our builds. Put on one zero, their energies agreed within 0.13 meV per atom in nine of ten, but about one magnetic run in fifty ended in another state."}, "notes": ["The moments are spins alone, and a site's is that within a sphere whose radius is about 0.4 of its atom's shortest bond.", "A label such as V1 counts that element's sites, in the structure's order.", "In our tests on oxides, the gap in r²SCAN with a U missed measured ones by 0.5 eV on average, and was about as often too wide as too narrow."], "caution": "Some of these results are doubtful; see the notes after them.", "values": {"magnetic_order": "ferromagnetic", "kind_of_order_is_decided_in_this_method": false, "net_moment_μB_per_formula_unit": 7.0, "magnetisation_T": 0.4, "site_moments_μB": {"V1": 0.87, "V2": 0.84, "V3": 1.42, "V4": 0.96, "V5": 1.35, "O5": -0.06, "O8": -0.07}, "list_of_orders": [{"order": "parallel spins", "energy_meV_per_magnetic_atom": 0}, {"order": "spins opposed in none of the V3–V4 pairs at 2.88 Å, none of the V1–V2 pairs at 2.94 Å, all of the V2–V3 pairs at 3.04 Å, none of the V1–V5 pairs at 3.85 Å, none of the V1–V2 pairs at 3.88 Å and none of the V4–V5 pairs at 3.90 Å", "energy_meV_per_magnetic_atom": 4.5}, {"order": "spins opposed in all of the V3–V4 pairs at 2.88 Å, none of the V1–V2 pairs at 2.94 Å, all of the V2–V3 pairs at 3.04 Å, none of the V1–V5 pairs at 3.85 Å, none of the V1–V2 pairs at 3.88 Å and none of the V4–V5 pairs at 3.90 Å", "energy_meV_per_magnetic_atom": 7.9}, {"order": "spins opposed in all of the V3–V4 pairs at 2.88 Å, none of the V1–V2 pairs at 2.94 Å, none of the V2–V3 pairs at 3.04 Å, all of the V1–V5 pairs at 3.85 Å, all of the V1–V2 pairs at 3.88 Å and all of the V4–V5 pairs at 3.90 Å", "energy_meV_per_magnetic_atom": 32}]}, "structure": {"cell": {"a": 4.95, "b": 4.971, "c": 9.371, "alpha": 93.38, "beta": 93.63, "gamma": 115.97}, "sites": [["Li", "1a", 0, 0, 0], ["Li", "1a", 0.0607, 0.398, 0.2422], ["Li", "1a", 0.257, 0.2308, 0.7549], ["Li", "1a", 0.5682, 0.9129, 0.7432], ["Li", "1a", 0.6617, 0.2983, 0.9918], ["Li", "1a", 0.7766, 0.739, 0.2461], ["V", "1a", 0.3524, 0.6566, 0.993], ["V", "1a", 0.4197, 0.0835, 0.2395], ["V", "1a", 0.5021, 0.5115, 0.5024], ["V", "1a", 0.8591, 0.154, 0.4974], ["V", "1a", 0.9295, 0.5915, 0.7531], ["O", "1a", 0.108, 0.728, 0.1347], ["O", "1a", 0.1457, 0.1533, 0.3792], ["O", "1a", 0.1974, 0.4985, 0.621], ["O", "1a", 0.2766, 0.9192, 0.8704], ["O", "1a", 0.384, 0.3528, 0.1294], ["O", "1a", 0.5168, 0.8321, 0.384], ["O", "1a", 0.6093, 0.2504, 0.6287], ["O", "1a", 0.6258, 0.6228, 0.8844], ["O", "1a", 0.6789, 0.007, 0.1205], ["O", "1a", 0.7523, 0.4056, 0.3695], ["O", "1a", 0.8587, 0.8584, 0.6232], ["O", "1a", 0.9993, 0.3365, 0.8848]], "relaxed_in": "r²SCAN+U (U = 1 eV on V)", "starting_structure": "a calculated one from the Materials Project"}, "ground_state": {"method": "r²SCAN+U", "program": "dft", "energy_above_hull_meV_per_atom": 48}, "notes_on_the_results": {"notes": ["By their coarse meshes of k-points, the list's energies can be several meV off.", "The magnetic order is undecided, since the lowest states are too close to rank with confidence. One of them has a net moment of 3.0 μB per formula unit, and the values are for another. The pairs that O bridges at over 140° are V–O–V at 3.85 to 4.00 Å (165 to 177°).", "This is the lowest state found from 44 collinear starts. The list's distances and energies, per V, are from rougher runs with fewer k-points, on the structure relaxed from parallel spins. With the two compared states relaxed and with the full k-points, the best other state (spins opposed in all of the V3–V4 pairs at 2.88 Å, none of V1–V2 at 2.94 Å, all of V2–V3 at 3.04 Å, none of V1–V5 at 3.85 Å, none of V1–V2 at 3.88 Å and none of V4–V5 at 3.90 Å) lies 0.9 meV per V higher. The gap depends on the order: in r²SCAN+U and on the same k-points, another state, with a net moment of 3.0 μB per formula unit, has a gap that is 0.16 eV wider. The list leaves out further states, from +8.1 up.", "The electrons with a U may settle in several states, and this is the lowest that a search found in this cell."]}}